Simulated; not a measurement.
{"formula": "KPdHCl6", "space_group": "P-1", "property": "spin–orbit splittings at the band edges", "method": {"name": "r²SCAN with spin–orbit coupling", "program": "dft", "known_error": "In our tests on 11 semiconductors with no atom heavier than tellurium, r²SCAN's split-off energies were typically 5% under the measured ones (in Carrier and Wei, arXiv:cond-mat/0403409), while its gaps are usually too narrow, and its spin splittings have had only one test against measurement (Sakano et al., arXiv:1205.3005)."}, "notes": ["The bands, and so the gap, were made self-consistent with spin–orbit coupling, with no atom moved.", "The crystal has an inversion, which with time reversal keeps every level twofold, so no band's spins are split.", "Coordinates of k are in the reciprocal axes of the conventional cell.", "The remaining notes are on the crystal's structure and ground state.", "In our tests on compounds of Rh, Ir, Pd, Pt or Au with oxygen or a halogen, the gap in r²SCAN+rVV10 was typically 30 to 50% narrower than HSE06's, which may itself be too wide."], "caution": "The crystal's structure or ground state is in some doubt; see the notes after the results.", "values": {"r²SCAN_gap_without_the_coupling_eV": 1.19, "r²SCAN_gap_with_the_coupling_eV": 1.19, "valence_top_at": "zone-boundary point k = (0.5, −0.5, 0)", "conduction_bottom_at": "near k = (0.47, 0.53, 0.5)", "valence_spin_splitting_meV": 0, "valence_spin_splitting_coefficient_α_eV_Å": 0, "conduction_spin_splitting_meV": 0, "conduction_spin_splitting_coefficient_α_eV_Å": 0}, "structure": {"cell": {"a": 5.86, "b": 5.907, "c": 6.335, "alpha": 74.87, "beta": 75.58, "gamma": 93.33}, "sites": [["K", "1a", 0, 0, 0], ["Pd", "1h", 0.5, 0.5, 0.5], ["H", "1g", 0, 0.5, 0.5], ["Cl", "2i", 0.2596, 0.5542, 0.8316], ["Cl", "2i", 0.1654, 0.3125, 0.4488], ["Cl", "2i", 0.4353, 0.8597, 0.2797]], "relaxed_in": "r²SCAN+rVV10", "starting_structure": "a calculated one from the Alexandria database"}, "ground_state": {"method": "r²SCAN+rVV10", "program": "dft", "energy_above_hull_meV_per_atom": 50, "magnetic_order": "none"}, "notes_on_the_results": {"notes": ["Without the coupling, neither edge is a threefold level that lies clear of the other bands, so no split-off energy is given.", "The remaining notes are on the crystal's structure and ground state.", "The crystal's relaxation moved far from the starting structure."]}, "run_times": {"this_property": ["r²SCAN single point (9 atoms, 48 k-points): 11 s on 4 vCPUs (Intel Xeon).", "r²SCAN single point (9 atoms, 200 k-points): 7 s on 16 vCPUs (Intel Xeon).", "r²SCAN single point with band energies (9 atoms, 48 k-points, bands at 180 k-points): 8 s on 16 vCPUs (Intel Xeon).", "r²SCAN single point with band energies, 2 runs (9 atoms, 48 k-points): 10 s (bands at 15 k-points) and 19 s (bands at 60 k-points) on 4 vCPUs (Intel Xeon).", "r²SCAN+SOC single point with band energies (9 atoms, 48 k-points, with a search for the band edges over many further k-points): 11 s on 16 vCPUs (Intel Xeon).", "Together these used 9.6 vCPU-minutes."]}}